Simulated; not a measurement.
{"formula": "LiPb2CeS4", "space_group": "P2/m", "property": "magnetic ground state among collinear orders", "method": {"name": "r²SCAN", "program": "dft", "known_error": "On compounds of Ce, Yb and the actinides in our tests, it told rightly whether a magnet has a net moment or is an antiferromagnet in 29 of 41, and gave moments to 30 of 43 that have no magnetic order. Its competing phases and elements may have used any of our builds. Put on one zero, their energies agreed within 0.13 meV per atom in nine of ten, but about one magnetic run in fifty ended in another state."}, "notes": ["The moments are spins alone, and a site's is that within a sphere whose radius is about 0.4 of its atom's shortest bond.", "r²SCAN leaves the 4f electron of trivalent Ce at the Fermi level, which can make an insulator a metal. A partly filled 4f shell has several states in r²SCAN, and a calculation can end in one that is up to 0.1 eV per atom above the lowest.", "The ground state leaves out spin–orbit coupling, which may narrow or close its gap.", "The moment on Ce is the spin alone, without the orbital moment, which opposes the spin and is usually larger."], "caution": "Some of these results are doubtful; see the notes after them.", "values": {"magnetic_order": "antiferromagnetic", "kind_of_order_is_decided_in_this_method": false, "net_moment_μB_per_formula_unit": 0.0, "site_moments_μB": {"Ce": [1.0, -1.0]}, "list_of_orders": [{"order": "the ground state's order (spins opposed in all of the Ce–Ce pairs at 4.14 Å, none at 6.98 Å and all at 7.24 Å)", "energy_meV_per_magnetic_atom": -143}, {"order": "spins opposed in all of the Ce–Ce pairs at 4.14 Å, all at 6.98 Å and all at 7.24 Å", "energy_meV_per_magnetic_atom": -142}, {"order": "spins opposed in none of the Ce–Ce pairs at 4.14 Å, all at 6.98 Å and all at 7.24 Å", "energy_meV_per_magnetic_atom": -142}, {"order": "parallel spins with another filling of the orbitals", "energy_meV_per_magnetic_atom": -82}, {"order": "parallel spins", "energy_meV_per_magnetic_atom": 0}]}, "structure": {"cell": {"a": 6.983, "b": 4.157, "c": 7.229, "beta": 108.66}, "sites": [["Li", "1a", 0, 0, 0], ["Pb", "1f", 0, 0.5, 0.5], ["Pb", "1g", 0.5, 0, 0.5], ["Ce", "1e", 0.5, 0.5, 0], ["S", "2m", 0.2511, 0, 0.7684], ["S", "2n", 0.247, 0.5, 0.2351]], "relaxed_in": "r²SCAN", "starting_structure": "a calculated one from the Alexandria database"}, "ground_state": {"method": "r²SCAN", "program": "dft", "energy_above_hull_meV_per_atom": 49}, "notes_on_the_results": {"notes": ["By their coarse meshes of k-points, the list's energies can be several meV off.", "The magnetic order is undecided, since the lowest states are too close to rank with confidence. One of them has a net moment of 1.0 μB per formula unit, and the values are for another. Spins are opposed in all of the Ce–Ce pairs at 4.16 Å. The spins form alternating (011) layers, 3.6 Å apart.", "This is the lowest state found from nine collinear starts. The list's distances and energies, per Ce, are from rougher runs with fewer k-points, on the structure relaxed from parallel spins. With the two compared states relaxed and with the full k-points, this state lies 145 meV per Ce below the state that is the list's zero. The list leaves out further states, from 0.0 up.", "In our runs on such 4f spins, the parallel order and the best opposed one mostly lie within a few meV, so a difference this large probably comes from another filling of the 4f orbitals. So the order is in doubt.", "Its bands and formation energy have no values with spin–orbit coupling, since the further runs for that didn't find the crystal's gap again, even without the coupling.", "The sizes of their spin moments in μB with the coupling, and in brackets without it, are: Ce 0.99 (0.95).", "Beside the open 4f shell of trivalent Ce, the gap in r²SCAN usually opens at the 4f levels, and one of this size was typically a third of HSE06's in our tests."]}}